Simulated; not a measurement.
{"formula": "Y2CoC", "space_group": "Immm", "property": "optical response and colour of a metal", "method": {"name": "r²SCAN+rVV10", "program": "dft", "known_error": "In our tests on 21 metals, its reflectance near 633 nm missed the measured one by 4 percentage points in the median, but by 19 to 28 in copper, TiN and AuAl₂, and in an earlier test by 38 in VN."}, "notes": ["The spectrum is that of independent particles, without local fields or spin–orbit coupling. The free electrons' damping isn't calculated, but taken as 0.1 eV. The transitions between bands are smeared by 0.1 eV, and their lifetimes, which would smooth peaks and dips, are left out.", "A reflectance is a flat surface's at normal incidence, and the colour is that of its mirror reflection in daylight. They and ε are means over polarisations. The film is free-standing and has that mean ε, and the sunlight is AM1.5G. The sphere is far smaller than the wavelength, and a value for a range is a mean over photon energy.", "These are the figures of the magnetic order that is given, and can change much with that order. The plasma energy and colour can be far off if the moments are false. Local fields would change ε most for light polarised perpendicular to its layers.", "The lowest plasmon is taken as the first energy at which ε₁ rises through zero with an ε₂ under 2, or under 5 if that zero is sharp. The strongest peak of energy loss can lie far higher.", "The remaining notes are on the crystal's structure and ground state.", "r²SCAN puts the magnetic metals Cr, Fe and Co too low in energy beside many of their compounds, so one that has been made can seem unstable, most of all where that element is among its competing phases.", "A non-collinear magnetic order, of which none was calculated, may be lower.", "r²SCAN+rVV10 can give a metal moments that are too large, or that the real one lacks, and can choose the wrong order."], "structure": {"cell": {"a": 3.523, "b": 3.643, "c": 12.623}, "sites": [["Y", "4i", 0, 0, 0.3661], ["Co", "2a", 0, 0, 0], ["C", "2d", 0.5, 0, 0.5]], "relaxed_in": "r²SCAN+rVV10", "starting_structure": "a calculated one from the Alexandria database"}, "values": {"unscreened_plasma_energy_of_free_electrons_eV": 2.6, "least_unscreened_plasma_energy_over_polarisations_eV": 1.11, "polarisation_of_plasmon_and_onset": "along b", "lowest_plasmon_eV": 7.38, "interband_onset_eV": null, "reflectance_percent": {"450 nm": 41, "550 nm": 48, "633 nm": 49, "650 nm": 49}, "permittivity_at_633_nm": {"ε1": -0.21, "ε2": 15}, "interband_ε2": {"0.5 eV": 23, "0.75 eV": 23, "1 eV": 23, "1.25 eV": 23, "1.5 eV": 22, "2 eV": 14, "3 eV": 7.9, "5 eV": 4.4}, "plasmonic_quality_−ε1/ε2_at_633_nm": 0.01, "colour_CIELAB": {"L*": 74, "a*": -1, "b*": 7, "C*": 7}, "sunlight_absorbed_by_an_opaque_piece_percent": 50, "daylight_through_a_10_nm_film_percent": 34, "width_of_hyperbolic_range_eV": 0.15, "absorption_of_a_small_sphere_in_water_um2_per_um3": {"400 to 700 nm": 23, "700 to 1350 nm": 5.9}, "mean_interband_ε2_from_800_to_2500_nm": 23}, "ground_state": {"method": "r²SCAN+rVV10", "program": "dft", "energy_above_hull_meV_per_atom": 48, "magnetic_order": "antiferromagnetic"}, "notes_on_the_results": {"notes": ["The free electrons' plasma energy is 2.60 eV (1.8 along a, 4.0 along b and 1.1 along c). The plasmon is given for light polarised along b, where the crystal conducts best. That polarisation's ε₁ first rises through zero at 1.98 eV, but with an ε₂ of 15 that is too damped to count as a plasmon. The lowest zero that is sharp, or has little loss, is the plasmon at 7.38 eV. By axis, the lowest plasmons are: none under 8 eV (a zero at 0.30 eV is too damped) along a, 7.38 eV (a zero at 1.98 eV is too damped) along b and none under 8 eV (a zero at 0.15 eV is too damped) along c.", "Up to 8 eV, the mean ε₂ of the transitions between bands has a local peak of 25 at 0.9 eV. For light polarised along b, the ε₂ of the transitions between bands is already over 1 at 0.3 eV, the lowest energy that is looked at, so no onset is given. A clear window, in which it stays under 1 just above the plasmon, is looked for only where the plasmon lies under 5 eV.", "At 633 nm, by axis, ε is −1.8 + 14i along a, −0.04 + 15i along b and 1.2 + 16i along c.", "Between 0.5 and 5 eV, a small sphere of it in water absorbs with its most prominent peak at 4.76 eV, where its cross-section for each volume is 68 μm² per μm³ and ε is −1.2 + 3.6i for the polarisation that absorbs most. The sphere's plasmon needs ε₁ near −3.5 and a small ε₂.", "From 0.3 eV, the lowest energy that is looked at, to 0.45 eV the crystal is hyperbolic: ε₁ is negative for one polarisation and positive for another, and in both larger in size than ε₂. The loss matters least at 0.32 eV, where ε is 3.6 + 25i along a, −107 + 65i along b and 24 + 15i along c. Its upper end is set by the negative ε₁, and just beyond it ε is −37 + 38i along b."]}, "run_times": {"this_property": ["r²SCAN+rVV10 single point with independent-particle optics (8 atoms, 540 k-points, 270-point k-mesh for the optics, 122 bands, k·p interpolation between the k-points, spin-polarised): 61 s on 16 vCPUs (AMD EPYC)."]}}